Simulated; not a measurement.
{"formula": "Eu2Pd3Si", "space_group": "R-3m", "property": "magnetic ground state among collinear orders", "method": {"name": "r²SCAN", "program": "dft", "known_error": "On compounds whose moments are Eu's in our tests, it told rightly whether a magnet has a net moment or is an antiferromagnet in 40 of 65, gave a net moment to 25 of the 51 antiferromagnets, and gave moments to all 6 that have no magnetic order. Its competing phases and elements may have used any of our builds. Put on one zero, their energies agreed within 0.13 meV per atom in nine of ten, but about one magnetic run in fifty ended in another state."}, "notes": ["The moments are spins alone, and a site's is that within a sphere whose radius is about 0.4 of its atom's shortest bond.", "The polarisation is averaged over about 0.1 eV.", "Eu's filled 4f levels lie too high, and can add states of one spin at the Fermi level, so the polarisation may be far too large.", "r²SCAN puts Eu's filled 4f levels too high, which narrows the gap of a compound of divalent Eu or closes it, and its volume can be 5% too small.", "r²SCAN can choose the wrong magnetic order in a metal."], "caution": "Some of these results are doubtful; see the notes after them.", "values": {"magnetic_order": "ferromagnetic", "kind_of_order_is_decided_in_this_method": true, "net_moment_μB_per_formula_unit": 14.27, "magnetisation_T": 1.46, "site_moments_μB": {"Eu": 6.83, "Si": -0.04}, "spin_polarisation_at_fermi_level_percent": 44, "list_of_orders": [{"order": "parallel spins", "energy_meV_per_magnetic_atom": 0}, {"order": "spins opposed in none of the Eu–Eu pairs at 3.08 Å, half at 3.42 Å and all at 6.09 Å", "energy_meV_per_magnetic_atom": 20}, {"order": "spins opposed in none of the Eu–Eu pairs at 3.08 Å, 1/3 at 3.42 Å and 1/3 at 6.09 Å", "energy_meV_per_magnetic_atom": 24}, {"order": "spins opposed in none of the Eu–Eu pairs at 3.08 Å, 1/3 at 3.42 Å and 2/3 at 6.09 Å", "energy_meV_per_magnetic_atom": 26}, {"order": "spins opposed in all of the Eu–Eu pairs at 3.08 Å, none at 3.42 Å and all at 6.09 Å", "energy_meV_per_magnetic_atom": 41}]}, "structure": {"cell": {"a": 5.657, "c": 12.332}, "sites": [["Eu", "6c", 0, 0, 0.375], ["Pd", "9d", 0.5, 0, 0.5], ["Si", "3a", 0, 0, 0]], "relaxed_in": "r²SCAN", "starting_structure": "a calculated one from the Alexandria database"}, "ground_state": {"method": "r²SCAN", "program": "dft", "energy_above_hull_meV_per_atom": 17}, "notes_on_the_results": {"notes": ["By their coarse meshes of k-points, the list's energies can be several meV off.", "This is the lowest state found from 11 collinear starts. The list's distances and energies, per Eu, are from rougher runs with fewer k-points, on the structure relaxed from parallel spins. With the two compared states relaxed and with the full k-points, the best other state of short period (spins opposed in none of the pairs at 3.08 Å, 1/3 at 3.42 Å and 2/3 at 6.09 Å) lies 26 meV per Eu higher. An order that turns over less often, as with two layers up and two down, or unevenly, as with one spin in four, lies closer to parallel spins, at +20 meV per Eu in the rougher runs, but isn't counted as the best other state. At least one more order whose period is longer than the shortest in its direction lies closer too, and isn't counted either. The list leaves out further states, from +31 up."]}}